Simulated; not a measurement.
{"formula": "NbP4O12", "space_group": "C2/c", "property": "magnetic ordering temperature, exchange couplings and magnons", "method": {"name": "r²SCAN fit to collinear orders' energies, with a classical Monte Carlo", "program": "The DFT code and UppASD 6.0.2", "known_error": "On insulators in our tests, it came within a quarter of the measured ordering temperature for 8 of 17, and was mostly too high."}, "notes": ["These values belong to the calculated collinear order, which may well not be the real one, and another order would have others.", "The couplings are from the energies of collinear orders, with the relaxed crystal held. 15 runs were made, in cells of up to 68 atoms. The k-meshes have 24 to 48 points.", "The magnons are from linear spin-wave theory without anisotropy.", "The Curie–Weiss temperature is much rougher than an ordering temperature, and can have the wrong sign where couplings compete.", "A coupling's neighbours are the number of such pairs that an atom of its first site has, on average.", "With the same couplings, quantum spins S would have mean-field and Curie–Weiss temperatures (S + 1)/S times as large as these classical ones.", "The remaining notes are on the crystal's structure and ground state.", "r²SCAN can choose the wrong magnetic order, or give one to a crystal that really has none."], "caution": "The crystal's structure or ground state is in some doubt; see the notes after the results.", "structure": {"cell": {"a": 12.142, "b": 8.369, "c": 10.355, "beta": 121.42}, "sites": [["Nb", "4e", 0, 0.0547, 0.25], ["P", "8f", -0.0004, 0.2638, 0.9729], ["P", "8f", 0.2009, 0.4844, 0.1871], ["O", "8f", 0.0249, 0.2327, 0.4017], ["O", "8f", 0.0281, 0.1245, 0.9058], ["O", "8f", 0.1177, 0.3847, 0.0329], ["O", "8f", 0.1133, 0.3615, 0.6603], ["O", "8f", 0.1856, 0.0431, 0.3251], ["O", "8f", 0.2293, 0.4024, 0.3247]], "relaxed_in": "r²SCAN", "starting_structure": "a calculated one from the Alexandria database"}, "values": {"neel_temperature_K": 1.5, "mean_field_temperature_K": 2.7, "curie_weiss_temperature_K": -1.2, "model_keeps_the_order": true, "magnon_bandwidth_meV": 1.9, "fastest_magnon_speed_km_per_s": 0.92, "slowest_magnon_speed_km_per_s": 0.25, "mean_spins_with_what_they_induce_μB": {"Nb": 1.0}, "chief_couplings": [{"pair": "Nb–Nb", "distance_Å": 5.26, "neighbours": 2, "spins": "opposed", "J_meV": -0.27}, {"pair": "Nb–Nb", "distance_Å": 6.45, "neighbours": 2, "spins": "opposed", "J_meV": 0.01}, {"pair": "Nb–Nb", "distance_Å": 7.37, "neighbours": 4, "spins": "parallel", "J_meV": 0.06}, {"pair": "Nb–Nb", "distance_Å": 8.37, "neighbours": 2, "spins": "parallel", "J_meV": -0.02}]}, "ground_state": {"method": "r²SCAN", "program": "dft", "energy_above_hull_meV_per_atom": 16, "magnetic_order": "antiferromagnetic", "kind_of_order_is_decided_in_this_method": false}, "notes_on_the_results": {"notes": ["They are fitted to E = −Σ J e·e over pairs of unit vectors, so a positive J favours parallel spins. There are 6 couplings, out to 9.1 Å, which take in those of longer bonds. Of the couplings, 2 are too small to tell from none, and taken as none. The fit misses the energies by 0.01 meV per spin, where those energies span 0.77 meV per spin.", "All of one atom's couplings add up to: Nb +0.71 meV. In such a sum each counts as positive where it favours this order. In the model, parallel spins lie 0.51 meV per spin above this order, with the structure held.", "In the model this order is stable against every small turn, so no spiral, canting or other order lies lower.", "The remaining notes are on the crystal's structure and ground state.", "Learned potentials relaxed some other structures of this formula and put them higher, and DFT didn't calculate them, so one may still be lower.", "The magnetic order is undecided, since the lowest states are too close to rank with confidence.", "The gap depends on the order: in r²SCAN and on the same k-points, another state, with a net moment of 1.0 μB per formula unit, has a gap that is 0.20 eV narrower.", "Without a U, the gap in r²SCAN of a compound with moments on an open d shell can be several times too narrow."]}, "run_times": {"this_property": ["r²SCAN single point, 15 runs (spin-polarised): from 15 s (34 atoms, 48 k-points) to 58 s (68 atoms, 24 k-points) on 16 vCPUs (AMD EPYC), summing to 9.3 min.", "UppASD, classical Heisenberg Monte Carlo temperature scan with the model's ground state and spin waves (2 spins and 10 couplings per cell, supercells of some thousands of spins): 15 s on 16 vCPUs (Intel Xeon).", "Together these used 2.6 vCPU-hours."]}}